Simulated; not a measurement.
{"formula": "RbKCuBr4", "space_group": "P2_1/m", "property": "altermagnetism and spin splitting", "method": {"name": "r²SCAN+U+rVV10 (U = 3 eV on Cu)", "program": "dft", "known_error": "Its classing of a given order agreed with a second analysis for all 137 antiferromagnets in our tests, so it is as sure as the calculated order and structure."}, "notes": ["In the calculated order, spins are opposed in half of the Cu–Cu pairs at 5.83 Å and in half at 6.45 Å. The real crystal's pattern can be another.", "The remaining notes are on the crystal's structure and ground state.", "In our tests on five chlorides and bromides, the gap in r²SCAN with a U was up to 1.5 eV too narrow.", "r²SCAN+U+rVV10 can choose the wrong magnetic order, or give one to a crystal that really has none."], "values": {"is_altermagnet": false, "largest_spin_moment_within_a_sphere_μB": 0.43}, "structure": {"cell": {"a": 7.235, "b": 6.824, "c": 9.495, "beta": 108.74}, "sites": [["Rb", "2e", 0.201, 0.25, 0.4173], ["K", "2e", 0.27, 0.25, 0.9524], ["Cu", "2e", 0.706, 0.25, 0.7973], ["Br", "2e", 0.8836, 0.25, 0.0615], ["Br", "2e", 0.9142, 0.25, 0.6419], ["Br", "4f", 0.4761, 0.5055, 0.7361]], "relaxed_in": "r²SCAN+U+rVV10 (U = 3 eV on Cu)", "starting_structure": "a calculated one from the Alexandria database"}, "ground_state": {"method": "r²SCAN+U+rVV10", "program": "dft", "energy_above_hull_meV_per_atom": 19, "magnetic_order": "antiferromagnetic"}, "notes_on_the_results": {"notes": ["It isn't an altermagnet, since a translation takes one spin's atoms to the other's, which makes the two spins' bands the same at every k-point. None of the orders that were searched is one."]}}